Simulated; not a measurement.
{"formula": "BiMg30FeO32", "space_group": "P4/mmm", "property": "magnetic ground state among collinear orders", "method": {"name": "r²SCAN+U (U = 2.5 eV on Fe)", "program": "dft", "known_error": "On oxides and halides with a U in our tests, it told rightly whether a magnet has a net moment or is an antiferromagnet in 158 of 184, missed measured ordered moments by 0.3 μB on average, and gave an order to 10 of 11 that really have none. Its competing phases and elements may have used any of our builds. Put on one zero, their energies agreed within 0.13 meV per atom in nine of ten, but about one magnetic run in fifty ended in another state."}, "notes": ["The moments are spins alone, and a site's is that within a sphere whose radius is about 0.4 of its atom's shortest bond.", "The values with spin–orbit coupling rest on a further run, with no atom moved and the spins started along c. All the others leave it out.", "In our tests on oxides, the gap in r²SCAN with a U missed measured ones by 0.5 eV on average, and was about as often too wide as too narrow.", "With spin–orbit coupling a gap in r²SCAN+U is usually too narrow, so it needn't be nearer the real one than the gap without."], "caution": "Some of these results are doubtful; see the notes after them.", "values": {"magnetic_order": "ferromagnetic", "kind_of_order_is_decided_in_this_method": false, "net_moment_μB_per_formula_unit": 3.0, "magnetisation_T": 0.057, "site_moments_μB": {"Fe": 2.69}, "with_spin_orbit": {"sizes_of_spin_moments_μB": {"Fe": 2.69}, "net_spin_moment_μB_per_formula_unit": 3.0}, "without_it_on_the_same_k_points": {"sizes_of_spin_moments_μB": {"Fe": 2.69}, "net_spin_moment_μB_per_formula_unit": 3.0}}, "structure": {"cell": {"a": 8.519, "c": 8.512}, "sites": [["Bi", "1a", 0, 0, 0], ["Mg", "1b", 0, 0, 0.5], ["Mg", "1d", 0.5, 0.5, 0.5], ["Mg", "2e", 0, 0.5, 0.5], ["Mg", "2f", 0, 0.5, 0], ["Mg", "4j", 0.2606, 0.2606, 0], ["Mg", "4k", 0.2519, 0.2519, 0.5], ["Mg", "8s", 0.2584, 0, 0.2567], ["Mg", "8t", 0.2532, 0.5, 0.249], ["Fe", "1c", 0.5, 0.5, 0], ["O", "2g", 0, 0, 0.2673], ["O", "2h", 0.5, 0.5, 0.2641], ["O", "4i", 0, 0.5, 0.2547], ["O", "4l", 0.2657, 0, 0], ["O", "4m", 0.2515, 0, 0.5], ["O", "4n", 0.2375, 0.5, 0], ["O", "4o", 0.2483, 0.5, 0.5], ["O", "8r", 0.2492, 0.2492, 0.2493]], "relaxed_in": "r²SCAN+U (U = 2.5 eV on Fe)", "starting_structure": "a calculated one from the Materials Project"}, "ground_state": {"method": "r²SCAN+U", "program": "dft", "energy_above_hull_meV_per_atom": 92}, "notes_on_the_results": {"notes": ["The magnetic order is undecided, since the lowest states are too close to rank with confidence. One of them has opposed spins and no net moment, and the values are for another. The spins lie 8.5 Å or more apart and hardly couple, so they would be paramagnetic at all but the lowest temperatures.", "This is the lowest state found from 11 collinear starts. With the full k-points, and relaxed only where that promised a gain, the best other state, in which the share of Fe–Fe pairs that are opposed is 2/3 at 8.52 Å, lies within 0.1 meV per Fe of it.", "The electrons with a U may settle in several states, and this is the lowest that a search found in this cell. The orbitals with a U have less symmetry than the starting structure, and the atoms were free to follow. A run that starts from free atoms' orbitals, with high parallel spins, ends instead in a metal with moments of 3.2 μB. That lies 7 meV per atom above the lowest state that a search of the orbitals finds, with both on a starting guess that a learned potential had relaxed and DFT hadn't.", "The ground state's band edges weren't searched for again with spin–orbit coupling, so its gap with that may be too wide."]}}